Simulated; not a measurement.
{"formula": "CuAs2O6", "space_group": "C2/m", "property": "infrared spectrum", "method": {"name": "r²SCAN, from the harmonic vibrations at Γ and the Born charges, with those charges from Berry phases, and with the electronic permittivity in HSE06", "program": "dft", "known_error": "In our tests of r²SCAN on 200 measured infrared and Raman lines of 41 crystals, half of the frequencies were within 1.6% and nine in ten within 7%, soft ones worst, but no intensity was compared with a measurement; none of those tests was on a magnet."}, "notes": ["In our tests HSE06's electronic permittivity was 5% below the measured one in MnO, and 7 to 25% below PBEsol+U's in four oxides.", "By symmetry, the optical modes are 6Ag + 6Bg, seen in Raman spectra alone; and 5Au + 7Bu, seen in infrared spectra alone.", "Only a few kinds of bond are examined in naming a mode's motion, so it may also stretch others.", "The lines are at their harmonic, transverse frequencies. Stability away from Γ wasn't calculated. Intensities are areas, averaged over directions and for a mole of the formula as it's written. A relative one has the largest as 100, and is null where symmetry forbids the line. Brackets give the direction of the field that is absorbed. Only the main shares of the kinetic energy are given.", "The remaining notes are on the crystal's structure and ground state.", "r²SCAN can choose the wrong magnetic order, or give one to a crystal that really has none."], "caution": "The crystal's structure or ground state is in some doubt; see the notes after the results.", "values": {"infrared_active_lines": 12, "strongest_line_cm-1": 549, "its_intensity_km_per_mol": 1735, "total_intensity_km_per_mol": 6250, "highest_polar_longitudinal_frequency_cm-1": 781, "lines": [{"frequency_cm-1": 126, "symmetry": "Bu (⊥ b)", "relative_intensity": 4, "raman_active": false, "kinetic_energy": "Cu 79%"}, {"frequency_cm-1": 186, "symmetry": "Bg", "relative_intensity": null, "raman_active": true, "kinetic_energy": "As 96%"}, {"frequency_cm-1": 210, "symmetry": "Bu (⊥ b)", "relative_intensity": 9, "raman_active": false, "kinetic_energy": "Cu 70%, O 23%"}, {"frequency_cm-1": 220, "symmetry": "Au (∥ b)", "relative_intensity": 3, "raman_active": false, "kinetic_energy": "Cu 79%, As 16%"}, {"frequency_cm-1": 310, "symmetry": "Bg", "relative_intensity": null, "raman_active": true, "kinetic_energy": "O 91%"}, {"frequency_cm-1": 317, "symmetry": "Ag", "relative_intensity": null, "raman_active": true, "kinetic_energy": "O 97%"}, {"frequency_cm-1": 353, "symmetry": "Bu (⊥ b)", "relative_intensity": 0, "raman_active": false, "kinetic_energy": "O 82%"}, {"frequency_cm-1": 368, "symmetry": "Bu (⊥ b)", "relative_intensity": 55, "raman_active": false, "kinetic_energy": "O 78%, As 21%"}, {"frequency_cm-1": 379, "symmetry": "Au (∥ b)", "relative_intensity": 37, "raman_active": false, "kinetic_energy": "O 83%, As 16%"}, {"frequency_cm-1": 404, "symmetry": "Bg", "relative_intensity": null, "raman_active": true, "kinetic_energy": "As 90%"}, {"frequency_cm-1": 419, "symmetry": "Ag", "relative_intensity": null, "raman_active": true, "kinetic_energy": "As 89%"}, {"frequency_cm-1": 440, "symmetry": "Ag", "relative_intensity": null, "raman_active": true, "kinetic_energy": "O 99%"}, {"frequency_cm-1": 527, "symmetry": "Bg", "relative_intensity": null, "raman_active": true, "kinetic_energy": "O 100%", "motion": "stretches As–O"}, {"frequency_cm-1": 540, "symmetry": "Bu (⊥ b)", "relative_intensity": 79, "raman_active": false, "kinetic_energy": "O 83%, As 17%", "motion": "stretches As–O"}, {"frequency_cm-1": 549, "symmetry": "Au (∥ b)", "relative_intensity": 100, "raman_active": false, "kinetic_energy": "O 81%, As 18%", "motion": "stretches As–O"}, {"frequency_cm-1": 557, "symmetry": "Ag", "relative_intensity": null, "raman_active": true, "kinetic_energy": "O 96%", "motion": "stretches As–O"}, {"frequency_cm-1": 608, "symmetry": "Au (∥ b)", "relative_intensity": 0, "raman_active": false, "kinetic_energy": "O 100%", "motion": "stretches As–O"}, {"frequency_cm-1": 611, "symmetry": "Bu (⊥ b)", "relative_intensity": 34, "raman_active": false, "kinetic_energy": "O 88%", "motion": "stretches As–O"}, {"frequency_cm-1": 627, "symmetry": "Bg", "relative_intensity": null, "raman_active": true, "kinetic_energy": "O 96%", "motion": "stretches As–O"}, {"frequency_cm-1": 643, "symmetry": "Bu (⊥ b)", "relative_intensity": 36, "raman_active": false, "kinetic_energy": "O 76%, As 24%", "motion": "stretches As–O"}, {"frequency_cm-1": 715, "symmetry": "Au (∥ b)", "relative_intensity": 1, "raman_active": false, "kinetic_energy": "O 100%", "motion": "stretches As–O"}, {"frequency_cm-1": 717, "symmetry": "Bg", "relative_intensity": null, "raman_active": true, "kinetic_energy": "O 98%", "motion": "stretches As–O"}, {"frequency_cm-1": 728, "symmetry": "Ag", "relative_intensity": null, "raman_active": true, "kinetic_energy": "O 100%", "motion": "stretches As–O"}, {"frequency_cm-1": 764, "symmetry": "Ag", "relative_intensity": null, "raman_active": true, "kinetic_energy": "O 96%", "motion": "stretches As–O"}]}, "structure": {"cell": {"a": 4.89, "b": 8.124, "c": 4.526, "beta": 96.08}, "sites": [["Cu", "2a", 0, 0, 0], ["As", "4h", 0, 0.334, 0.5], ["O", "4i", 0.3878, 0, 0.7229], ["O", "8j", 0.1623, 0.1807, 0.2749]], "relaxed_in": "r²SCAN", "starting_structure": "a calculated one, made by putting other elements into a structure from the Materials Project or the Crystallography Open Database and relaxing it with the learned potential PET-OMat"}, "ground_state": {"method": "r²SCAN", "program": "dft", "energy_above_hull_meV_per_atom": 0, "magnetic_order": "antiferromagnetic"}, "notes_on_the_results": {"notes": ["The Born charges, as means over directions and each element's atoms, are 2.44 for Cu, 4.50 for As and −1.91 for O. A line's dipole needn't follow from the mean Born charges, since their principal values run from 1.95 to 2.83 for Cu and from −2.47 to −1.10 for O.", "The remaining notes are on the crystal's structure and ground state.", "The crystal's relaxation began in space group P-31m with 9 atoms in the primitive cell, and didn't keep that symmetry.", "Learned potentials relaxed some other structures of this formula and put them higher, and DFT didn't calculate them, so one may still be lower.", "Against the structure on which the magnetic orders were first compared, the lowest one's relaxation strains the crystal by up to 6.8% and shifts atoms by up to 0.12 Å.", "Without a U, the gap in r²SCAN of a compound with moments on an open d shell can be several times too narrow."]}, "run_times": {"this_property": ["r²SCAN finite-difference Γ-point phonons with their ground state (18 atoms, 126 k-points, spin-polarised): 4.7 min on 16 vCPUs (AMD EPYC).", "r²SCAN single point with Berry-phase polarisation, 16 runs (18 atoms, 320 k-points, spin-polarised): 15 to 63 s each on 16 vCPUs, summing to 12 min.", "HSE06 single point (18 atoms, 48 k-points, spin-polarised): 51 s on 16 vCPUs (Intel Xeon).", "HSE06 DFPT permittivity and Born charges with their ground state (18 atoms, 48 k-points, further k-points of its own for the field's response, spin-polarised): 3.9 min on 32 vCPUs (AMD EPYC).", "Together these used 6.9 vCPU-hours."]}}